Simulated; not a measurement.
{"formula": "Ti5Mn4Ag", "space_group": "P4/mmm", "property": "orbital make-up of the electronic states", "method": {"name": "r²SCAN, with Löwdin's projections of the states", "program": "our DFT code", "known_error": "In our tests on 61 crystals, our DFT code and VASP agreed within 0.05 eV on a centre and 1 point on a share nine times in ten, but another choice of orbitals often changes a share by 10 to 60% of itself, and typically moves a centre by 0.1 eV, or by 0.3 for an early metal's d and 0.7 for a metal's p."}, "notes": ["Our DFT code projects the states on free atoms' orbitals, made orthogonal by Löwdin's method, and our own script averages over energy, so counts and shares are approximate.", "A shell's centre is the mean energy of the middle 80% of its filled states, over all its element's atoms, and its marks are the means around their 10% and 90% points. Its count includes its share of the bonds, so a formally empty shell has one too.", "Energies are from the Fermi level, and states are counted down to −12 eV, or −17 for Ti 3d. A shell may have gaps between its marks, so its centre is a mean and needn't be a level. Weight in a distant band can pull a mark far out, and the centre too.", "Densities of states are of both spins, and are converged to about 5%, except beside narrow peaks and in dips. Those at the Fermi level are averaged over about 0.1 eV, so beside a steep edge they take in its tail.", "The rest of the states lies in shells that aren't named, such as most elements' outer s, or in no orbital, as between the atoms. Most metals' empty p shells aren't projected on, so their neighbours' counts and shares take in part of that weight.", "The remaining notes are on the crystal's structure and ground state.", "r²SCAN can give a metal moments that are too large, or that the real one lacks, and can choose the wrong order."], "caution": "The crystal's structure or ground state is in some doubt; see the notes after the results.", "values": {"filled_shells": {"Ti 3d": {"electrons_per_atom": 2.9, "centre_eV": -1.75, "lower_mark_eV": -3.4, "upper_mark_eV": -0.4}, "Mn 3d": {"electrons_per_atom": 6.0, "centre_eV": -1.76, "lower_mark_eV": -3.0, "upper_mark_eV": -0.5}, "Ag 4d": {"electrons_per_atom": 9.8, "centre_eV": -5.4, "lower_mark_eV": -6.1, "upper_mark_eV": -4.3}}, "states_at_the_fermi_level_per_eV_per_atom": 0.74, "mean_states_per_eV_per_atom_in_ranges_from_the_fermi_level": {"−1.5 to 0 eV": 1.26, "−0.3 to 0 eV": 0.99, "0 to 0.3 eV": 0.56, "0 to 1.5 eV": 0.81}, "shares_at_the_fermi_level_percent": {"Ti 3d": 41, "Mn 3d": 40, "Ag 4d": 1, "the rest": 18}, "states_at_the_fermi_level_per_eV_per_atom_of_its_element": {"Ti 3d": 0.6, "Mn 3d": 0.74, "Ag 4d": 0.082}}, "structure": {"cell": {"a": 2.997, "c": 15.95}, "sites": [["Ti", "1a", 0, 0, 0], ["Ti", "2g", 0, 0, 0.1957], ["Ti", "2g", 0, 0, 0.3747], ["Mn", "2h", 0.5, 0.5, 0.0955], ["Mn", "2h", 0.5, 0.5, 0.289], ["Ag", "1d", 0.5, 0.5, 0.5]], "relaxed_in": "r²SCAN", "starting_structure": "a calculated one from the Alexandria database"}, "ground_state": {"method": "r²SCAN", "program": "our DFT code", "energy_above_hull_meV_per_atom": 12, "magnetic_order": "ferrimagnetic", "kind_of_order_is_decided_in_this_method": false}, "notes_on_the_results": {"notes": ["Within 1.5 eV of the Fermi level the density of states, per eV and atom and averaged over about 0.1 eV, is highest (1.73) at −1.45 eV. Within 1.5 eV of the Fermi level it is lowest (0.54) at +0.20 eV.", "The remaining notes are on the crystal's structure and ground state.", "The magnetic order is undecided, since the lowest states are too close to rank with confidence."]}, "run_times": {"this_property": ["Our DFT code, r²SCAN single point with density of states (10 atoms, 432 k-points, 2,420-point k-mesh for the density of states, spin-polarised): 51 s on 16 vCPUs (AMD EPYC)."]}}